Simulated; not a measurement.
{"material": "amorphous SiO₂/largely crystalline HfO₂ with an oxide layer of 50% La and 50% U", "family": "dipole layers between amorphous silica and largely crystalline hafnia", "design": {"dopant": "U", "codopant": "La", "share": 50}, "added_cations_1e14_per_cm2": {"La": 3.63, "U": 3.63}, "method": "Learned potentials made this structure. NEP89 quenched the two films, and PET-MAD relaxed them, and then, with every mass set to 25 u, melted the middle of the stack at 5000 K, held it at 3200 K for 4.5 ps, cooled it to 1400 K in 9 ps and then to 100 K, and relaxed it. r²SCAN at 500 eV (PAW, Γ point, dipole correction) then relaxed it for up to 12 steps, towards 0.12 eV/Å. Atoms tagged 0 stayed where the potentials put them, and those tagged 2 moved as one body. The undoped stacks' and crystalline oxides' values were calculated beforehand in the DFT code, with the same PAW files. A threshold shift is the vacuum step of a blank, which is the same stack with a layer of HfO₂, less this stack's.", "check_against_measurements": "This method missed its check: for six elements, differences between mean shifts were 0.32 V off, where 0.25 was allowed and predicting no change gives 0.44. That supports a large change's direction, and not its size. The other quantities are unchecked. No measured shift was compared for U.", "limits": "There is no silicon channel, gate metal or fixed charge, and the layer was put at the interface by hand. The potentials have no explicit long-range electrostatics. PET-MAD's energies favour large dipoles more than r²SCAN's do, so it probably exaggerates differences between layers. The slab's free faces can set its gap. The melt's height is fixed by an assumed volume for each oxide, which the added thickness mostly repeats.", "note": "This is one small glass. Its step scatters from glass to glass by 0.6 to 1.2 V, depending on the layer, so only the mean of many is a prediction. A state's shares are as the DFT code divides it among the atoms, and another division would give other shares.", "zero_of_the_shifts": "The blank only adds HfO₂ to HfO₂, which should shift nothing, yet its vacuum step lies 0.26 ± 0.05 V from that of the stack with no layer, for an unknown cause. So the zero of these shifts is unsure by about that much, and those from the blank were mostly more negative than the measured ones.", "threshold_shift_of_all_cells_V": {"mean": -0.339, "standard_error": 0.064, "cells": 125, "mean_from_the_stack_with_no_layer": -0.081}, "r2SCAN": {"vacuum_step_hafnia_less_silica_eV": -1.989, "slab_gap_eV": 1.536, "highest_filled_state_shares": {"O": 0.92, "Si": 0.02, "Hf": 0.0, "U": 0.02, "La": 0.03}, "lowest_empty_state_shares": {"O": 0.11, "Si": 0.0, "Hf": 0.0, "U": 0.88, "La": 0.0}, "threshold_shift_V": 0.62, "largest_force_left_eV_per_angstrom": 0.054, "dopants": {"La": {"effective_coordination_number": 4.58, "oxygen_bond_angstrom": 2.381, "share_of_its_oxygens_on_Si": 0.47, "share_of_its_oxygens_on_Hf": 0.29}, "U": {"effective_coordination_number": 4.47, "oxygen_bond_angstrom": 2.021, "share_of_its_oxygens_on_Si": 0.22, "share_of_its_oxygens_on_Hf": 0.39}}, "Si_O_Si_bridges": 42, "oxygens_on_one_Si": 12, "O_O_bonds": 0}, "structure_from_the_learned_potentials": {"cell_angstrom": [10.5, 10.5, 30.0], "elements": "O O Si O O O O Si Si O O Si O O O Si O O Si Si Si O O Si O O O Si O O Si Si O O O O O Si Si O O O Si Si O O Si O O Si O O O O O O O O O Si O Si Si O O O O Si Si O O Si Hf O O O Hf Hf O O O Hf O Hf O Hf Hf O O Hf Hf O O O O Hf O O O O Hf Hf O Hf Hf O O O O O O O O O Hf Hf Hf Hf O O O O O Hf O O Hf O O O O Hf O O O Hf Hf O O O Hf O O O O U O O O O O O O O O O O O U La La U O O La O O U La O", "tags": "10001011101011000110110111110011001110110101000100010101111001010000100011221212111121222222212221121212211211221112122212211111111212221122122111111111111111111111111111", "positions_angstrom": [[9.714, 3.198, 10.215], [0.514, 7.755, 8.025], [7.578, 5.099, 6.063], [5.448, 2.96, 7.418], [9.465, 8.808, 12.303], [6.96, 9.418, 5.846], [1.597, 6.254, 14.639], [9.685, 4.726, 10.89], [2.583, 0.569, 9.487], [1.35, 4.02, 5.479], [0.521, 3.697, 18.955], [0.034, 3.964, 6.463], [1.253, 1.512, 9.629], [4.475, 8.993, 12.521], [3.249, 5.728, 5.709], [6.077, 6.374, 8.317], [7.47, 6.648, 5.49], [9.908, 5.9, 9.767], [10.148, 1.59, 9.987], [3.808, 7.034, 6.473], [5.158, 3.005, 11.086], [8.301, 5.352, 11.592], [5.039, 7.69, 5.645], [8.744, 10.191, 11.843], [2.982, 5.653, 11.931], [7.942, 10.214, 10.411], [6.035, 1.679, 10.531], [6.723, 5.675, 11.33], [6.71, 7.757, 7.75], [0.316, 5.029, 7.655], [6.539, 0.248, 9.839], [2.895, 9.469, 12.234], [4.504, 6.445, 7.847], [2.979, 3.756, 7.55], [9.897, 0.836, 11.402], [2.909, 0.019, 10.986], [0.228, 4.866, 12.116], [4.164, 3.02, 8.374], [2.562, 5.778, 15.844], [1.621, 5.338, 17.154], [4.05, 3.232, 5.226], [1.927, 6.315, 9.566], [5.555, 2.891, 5.811], [4.024, 8.202, 17.183], [9.461, 0.794, 8.657], [3.743, 1.508, 8.783], [9.966, 0.881, 7.128], [5.622, 9.451, 10.25], [0.534, 10.145, 6.815], [2.902, 4.169, 5.959], [2.411, 9.718, 8.554], [6.376, 6.051, 9.82], [6.595, 4.036, 5.299], [4.13, 7.454, 10.399], [0.008, 2.388, 6.851], [7.631, 0.092, 12.946], [6.028, 4.267, 11.734], [9.702, 8.244, 16.31], [2.04, 8.113, 11.758], [0.559, 6.25, 8.666], [9.084, 4.483, 5.898], [5.242, 8.246, 11.263], [1.488, 8.949, 7.469], [4.534, 3.748, 9.749], [8.576, 0.774, 6.318], [6.12, 1.372, 5.636], [6.996, 5.216, 7.599], [7.029, 0.372, 6.572], [2.725, 6.824, 10.897], [2.605, 8.134, 6.583], [6.599, 0.377, 8.197], [6.583, 7.89, 6.126], [1.874, 2.099, 19.263], [2.648, 0.223, 19.49], [6.477, 5.472, 24.765], [1.558, 0.224, 22.959], [4.35, 3.804, 20.658], [2.669, 8.971, 23.241], [5.571, 0.23, 19.083], [9.335, 3.723, 22.761], [6.463, 2.053, 17.284], [1.602, 5.497, 19.362], [8.186, 3.584, 19.226], [9.617, 3.592, 20.632], [4.035, 1.974, 24.73], [1.676, 8.849, 19.405], [0.083, 0.221, 24.347], [4.088, 0.225, 22.765], [9.284, 1.974, 24.721], [2.672, 1.974, 23.25], [7.919, 5.472, 23.238], [9.282, 5.477, 24.717], [6.478, 8.967, 24.766], [3.688, 6.771, 16.482], [1.226, 1.972, 24.774], [5.334, 0.219, 24.35], [4.085, 3.721, 22.766], [2.861, 7.125, 19.231], [0.245, 1.79, 20.54], [6.804, 3.72, 22.959], [4.273, 7.29, 20.645], [5.332, 7.219, 24.344], [0.376, 7.212, 19.09], [5.333, 3.72, 24.351], [7.921, 1.971, 23.243], [9.294, 5.567, 15.278], [5.517, 5.695, 20.562], [1.555, 3.722, 22.96], [5.424, 2.018, 20.807], [2.621, 9.015, 17.499], [9.333, 7.221, 22.754], [6.805, 0.221, 22.956], [2.94, 5.426, 21.101], [7.955, 7.232, 19.144], [6.809, 1.964, 19.221], [0.08, 3.722, 24.349], [6.798, 9.1, 19.249], [2.669, 5.474, 23.244], [1.225, 5.475, 24.768], [9.337, 0.226, 22.759], [9.336, 5.317, 17.774], [4.083, 7.22, 22.76], [6.478, 1.968, 24.77], [4.293, 0.237, 20.666], [7.456, 9.078, 17.254], [2.609, 1.732, 17.308], [9.498, 0.168, 20.663], [2.933, 2.161, 21.064], [5.106, 8.009, 18.43], [2.912, 8.891, 21.12], [0.099, 10.182, 18.602], [0.08, 7.222, 24.341], [8.134, 8.994, 21.018], [1.552, 7.222, 22.949], [4.035, 8.97, 24.716], [7.919, 8.971, 23.236], [7.081, 5.3, 19.29], [8.466, 0.404, 15.506], [6.803, 7.221, 22.948], [1.227, 8.969, 24.766], [9.504, 7.21, 20.611], [9.284, 8.973, 24.711], [4.033, 5.475, 24.721], [8.24, 1.917, 21.14], [0.18, 8.994, 20.878], [10.225, 4.133, 16.6], [5.448, 8.931, 20.852], [7.433, 7.695, 14.85], [6.787, 5.775, 17.217], [4.538, 9.21, 16.003], [0.182, 5.406, 20.827], [5.663, 3.79, 19.027], [4.249, 1.213, 15.226], [8.201, 5.448, 21.058], [3.078, 3.796, 19.053], [4.0, 2.661, 12.128], [3.388, 4.472, 15.297], [0.9, 10.386, 15.872], [2.721, 0.25, 15.714], [4.592, 3.202, 16.92], [10.201, 6.969, 13.387], [8.184, 7.061, 16.581], [2.419, 10.078, 13.642], [8.15, 0.292, 19.091], [6.462, 9.809, 14.651], [6.272, 7.149, 11.979], [9.789, 2.011, 17.252], [9.4, 0.03, 17.04], [2.359, 3.949, 13.087], [0.657, 3.274, 15.273]]}, "structure_after_r2SCAN": {"cell_angstrom": [10.5, 10.5, 30.0], "elements": "O O Si O O O O Si Si O O Si O O O Si O O Si Si Si O O Si O O O Si O O Si Si O O O O O Si Si O O O Si Si O O Si O O Si O O O O O O O O O Si O Si Si O O O O Si Si O O Si Hf O O O Hf Hf O O O Hf O Hf O Hf Hf O O Hf Hf O O O O Hf O O O O Hf Hf O Hf Hf O O O O O O O O O Hf Hf Hf Hf O O O O O Hf O O Hf O O O O Hf O O O Hf Hf O O O Hf O O O O U O O O O O O O O O O O O U La La U O O La O O U La O", "tags": "10001011101011000110110111110011001110110101000100010101111001010000100011221212111121222222212221121212211211221112122212211111111212221122122111111111111111111111111111", "positions_angstrom": [[9.683, 3.235, 10.077], [0.514, 7.755, 8.025], [7.578, 5.099, 6.063], [5.448, 2.96, 7.418], [9.532, 8.916, 12.212], [6.96, 9.418, 5.846], [1.6, 6.36, 14.352], [9.658, 4.725, 10.795], [2.579, 0.569, 9.468], [1.35, 4.02, 5.479], [0.402, 3.621, 18.514], [0.034, 3.964, 6.463], [1.253, 1.524, 9.652], [4.426, 8.913, 12.478], [3.249, 5.728, 5.709], [6.077, 6.374, 8.317], [7.47, 6.648, 5.49], [9.884, 5.967, 9.751], [10.131, 1.627, 9.939], [3.808, 7.034, 6.473], [5.218, 2.952, 11.062], [8.305, 5.332, 11.549], [5.039, 7.69, 5.645], [8.724, 10.222, 11.737], [3.093, 5.544, 11.803], [7.995, 10.122, 10.284], [6.12, 1.658, 10.506], [6.716, 5.632, 11.313], [6.71, 7.757, 7.75], [0.316, 5.029, 7.655], [6.574, 0.215, 9.816], [2.859, 9.352, 12.12], [4.504, 6.445, 7.847], [2.979, 3.756, 7.55], [9.8, 0.956, 11.378], [2.886, -0.025, 10.955], [0.254, 4.831, 11.967], [4.164, 3.02, 8.374], [2.457, 5.696, 15.517], [1.445, 5.27, 16.77], [4.05, 3.232, 5.226], [1.953, 6.232, 9.504], [5.555, 2.891, 5.811], [3.905, 8.004, 16.875], [9.461, 0.794, 8.657], [3.743, 1.508, 8.783], [9.966, 0.881, 7.128], [5.639, 9.45, 10.273], [0.534, 10.145, 6.815], [2.902, 4.169, 5.959], [2.411, 9.718, 8.554], [6.353, 5.985, 9.807], [6.595, 4.036, 5.299], [4.151, 7.448, 10.326], [0.008, 2.388, 6.851], [7.506, 0.068, 12.737], [6.069, 4.208, 11.741], [9.616, 8.246, 15.923], [2.024, 7.991, 11.634], [0.559, 6.25, 8.666], [9.084, 4.483, 5.898], [5.251, 8.212, 11.227], [1.488, 8.949, 7.469], [4.559, 3.719, 9.758], [8.576, 0.774, 6.318], [6.12, 1.372, 5.636], [6.996, 5.216, 7.599], [7.029, 0.372, 6.572], [2.786, 6.726, 10.804], [2.605, 8.134, 6.583], [6.599, 0.377, 8.197], [6.583, 7.89, 6.126], [1.774, 2.01, 18.817], [2.561, 0.121, 18.996], [6.378, 5.37, 24.311], [1.459, 0.122, 22.505], [4.255, 3.71, 20.198], [2.57, 8.869, 22.787], [5.463, 0.126, 18.642], [9.236, 3.62, 22.307], [6.427, 1.872, 16.815], [1.507, 5.41, 18.963], [8.092, 3.463, 18.741], [9.497, 3.5, 20.182], [3.936, 1.872, 24.276], [1.543, 8.754, 19.024], [-0.017, 0.118, 23.892], [3.989, 0.122, 22.311], [9.184, 1.871, 24.267], [2.573, 1.871, 22.796], [7.82, 5.369, 22.783], [9.183, 5.374, 24.263], [6.379, 8.865, 24.312], [3.661, 6.556, 16.202], [1.127, 1.87, 24.319], [5.234, 0.116, 23.896], [3.986, 3.619, 22.312], [2.757, 7.039, 18.804], [0.148, 1.715, 20.099], [6.705, 3.617, 22.504], [4.198, 7.196, 20.202], [5.233, 7.116, 23.89], [0.268, 7.128, 18.689], [5.234, 3.618, 23.897], [7.822, 1.868, 22.789], [9.197, 5.553, 14.974], [5.41, 5.582, 20.076], [1.456, 3.62, 22.506], [5.321, 1.922, 20.36], [2.457, 8.811, 17.069], [9.233, 7.118, 22.3], [6.706, 0.118, 22.502], [2.85, 5.331, 20.659], [7.82, 7.164, 18.702], [6.717, 1.849, 18.781], [-0.019, 3.619, 23.895], [6.705, 9.013, 18.864], [2.57, 5.371, 22.79], [1.126, 5.372, 24.313], [9.238, 0.123, 22.304], [9.175, 5.316, 17.465], [3.984, 7.117, 22.306], [6.378, 1.866, 24.316], [4.185, 0.146, 20.217], [7.332, 9.051, 16.826], [2.588, 1.69, 16.875], [9.425, 0.077, 20.224], [2.833, 2.043, 20.602], [4.997, 7.891, 18.104], [2.825, 8.81, 20.671], [0.009, 10.103, 18.26], [-0.019, 7.119, 23.887], [8.045, 8.898, 20.576], [1.453, 7.12, 22.495], [3.936, 8.867, 24.262], [7.82, 8.868, 22.782], [6.982, 5.186, 18.796], [8.486, 0.39, 15.091], [6.704, 7.119, 22.494], [1.128, 8.866, 24.312], [9.388, 7.106, 20.172], [9.185, 8.87, 24.257], [3.934, 5.372, 24.267], [8.136, 1.821, 20.679], [0.086, 8.888, 20.502], [10.043, 4.08, 16.293], [5.363, 8.851, 20.458], [7.232, 7.662, 14.548], [6.649, 5.679, 16.778], [4.435, 9.062, 15.732], [0.078, 5.302, 20.404], [5.572, 3.657, 18.554], [4.222, 1.06, 14.9], [8.097, 5.335, 20.58], [2.961, 3.712, 18.62], [4.074, 2.538, 12.094], [3.206, 4.358, 14.953], [0.806, 10.479, 15.589], [2.698, 0.048, 15.513], [4.585, 3.113, 16.412], [10.282, 7.022, 13.108], [8.05, 7.032, 16.174], [2.271, 9.905, 13.509], [8.061, 0.187, 18.671], [6.318, 9.961, 14.479], [6.264, 7.109, 11.94], [9.703, 1.933, 16.873], [9.324, -0.056, 16.646], [2.292, 3.791, 12.807], [0.479, 3.324, 14.921]]}, "run_times": ["melt and quench of 2 cells with the learned potential PET-MAD, 64 runs (170 atoms): 2,102 to 7,234 s each on 4 vCPUs (AMD EPYC, Intel Xeon).", "r²SCAN relaxation, 128 runs (170 atoms): 391 to 4,549 s each on 16 vCPUs (AMD EPYC, Intel Xeon).", "HSE06 single point, 4 runs (170 atoms): 601 to 2,364 s each on 16 vCPUs (AMD EPYC, Intel Xeon)."]}